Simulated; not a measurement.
{"formula": "Rb6MgS4", "space_group": "P6_3mc", "property": "lattice thermal conductivity", "of": {"temperature_K": 300}, "method": {"name": "the phonons' Boltzmann equation with three-phonon, four-phonon and isotope scattering, and wave-like tunnelling between branches, on forces from r²SCAN+rVV10", "program": "The DFT code, phono3py 4.13 and FourPhonon 1.3, with our own scripts for the force constants", "known_error": "In our test of r²SCAN near 300 K on 44 crystals that are bonded in three dimensions, it lay typically 13% above single crystals' measured values and 50% above polycrystals', and one in ten was off by a factor of 2."}, "notes": ["The crystal is taken as perfectly ordered, and any mixing of its elements on one kind of site, as in a solid solution, would usually lower the conductivity, and greatly if their masses differ widely.", "The conductivity is a mean over directions, for the perfect lattice as it is at 0 K, whether or not that survives to this temperature.", "The force constants were fitted to the forces in 64 randomly displaced supercells, with Born charges found by perturbation theory with r²SCAN.", "The strongest bonds set the cubic forces' share, which says little of a loosely held atom.", "The carriers' medians are weighted by the heat that each mode carries, and that of the free path needn't be the product of the other two. These medians follow whichever modes still carry the heat, so more scattering can raise them.", "Branches are counted from the lowest at each wavevector.", "The phonons' mesh has 343 wavevectors, and a listed mode's share of the heat is that of all its equivalent wavevectors together. The modes nearest Γ also stand for the longer waves that the mesh misses, so their shares, and those of the lowest frequencies, depend on the mesh.", "Tunnelling between branches is in the conductivity, and is left out of the shares of the heat and of the medians.", "An element's sites are numbered in the order in which the structure lists them.", "Wavevectors q are in the reciprocal axes of the conventional cell.", "The remaining notes are on the crystal's structure and ground state.", "The gap in r²SCAN+rVV10 is typically 20 to 30% too narrow, by our tests."], "structure": {"cell": {"a": 10.242, "c": 7.921}, "sites": [["Rb", "6c", 0.1465, 0.8535, 0], ["Rb", "6c", 0.4709, 0.5291, 0.3157], ["Mg", "2b", "1/3", "2/3", 0.7029], ["S", "2b", "1/3", "2/3", 0.0181], ["S", "6c", 0.1989, 0.8011, 0.6056]], "relaxed_in": "r²SCAN+rVV10", "starting_structure": "a calculated one from the Alexandria database"}, "values": {"conductivity_W_per_m_K": 0.92, "conductivity_by_axis_W_per_m_K": {"a": 0.9, "b": 0.9, "c": 0.94}, "isotopically_pure_conductivity_W_per_m_K": 0.92, "conductivity_in_100_nm_grains_W_per_m_K": 0.66, "conductivity_by_axis_within_one_100_nm_grain_W_per_m_K": {"a": 0.65, "b": 0.65, "c": 0.7}, "frequency_below_which_heat_is_carried_in_100_nm_grains_cm-1": {"50%": 28, "90%": 57}, "percent_of_heat_by_the_lowest_three_branches_in_100_nm_grains": 73, "lattice_thermal_diffusivity_mm2_per_s": 0.76, "isochoric_heat_capacity_MJ_per_m3_K": 1.21, "heat_carriers": {"median_free_path_nm": 38, "median_speed_km_per_s": 1.7, "median_lifetime_ps": 17, "percent_of_heat_capacity_that_carries_half_the_heat": 0.5}, "frequency_below_which_heat_is_carried_cm-1": {"50%": 25, "90%": 49}, "percent_of_heat_by_frequency_cm-1": {"0 to 20": 40, "20 to 30": 26, "30 to 40": 17, "40 to 50": 7, "50 to 60": 3, "60 to 70": 1, "70 to 80": 1, "over 80": 4}, "percent_of_heat_by_branch": {"1": 27, "2": 25, "3": 29, "4": 3, "5": 3, "6": 1, "7 to 66": 11}, "modes_that_carry_the_most_heat": [{"branch": 3, "at": "q = (1/7, 0, 0)", "equivalent_wavevectors": 6, "frequency_cm-1": 19, "speed_km_per_s": 3.5, "lifetime_ps": 33, "percent_of_heat": 8.5}, {"branch": 1, "at": "q = (1/7, 0, 1/7)", "equivalent_wavevectors": 12, "frequency_cm-1": 14, "speed_km_per_s": 1.7, "lifetime_ps": 55, "percent_of_heat": 6.3}, {"branch": 3, "at": "q = (1/7, 0, 1/7)", "equivalent_wavevectors": 12, "frequency_cm-1": 27, "speed_km_per_s": 3.0, "lifetime_ps": 16, "percent_of_heat": 6.0}, {"branch": 2, "at": "q = (1/7, 0, 0)", "equivalent_wavevectors": 6, "frequency_cm-1": 11, "speed_km_per_s": 1.9, "lifetime_ps": 61, "percent_of_heat": 4.8}, {"branch": 3, "at": "q = (0, 0, 1/7)", "equivalent_wavevectors": 2, "frequency_cm-1": 19, "speed_km_per_s": 3.1, "lifetime_ps": 47, "percent_of_heat": 4.2}, {"branch": 2, "at": "q = (1/7, 0, 1/7)", "equivalent_wavevectors": 12, "frequency_cm-1": 15, "speed_km_per_s": 1.8, "lifetime_ps": 31, "percent_of_heat": 4.0}, {"branch": 1, "at": "q = (1/7, 0, 0)", "equivalent_wavevectors": 6, "frequency_cm-1": 10, "speed_km_per_s": 1.9, "lifetime_ps": 48, "percent_of_heat": 3.5}, {"branch": 3, "at": "q = (1/7, 1/7, 0)", "equivalent_wavevectors": 6, "frequency_cm-1": 32, "speed_km_per_s": 2.9, "lifetime_ps": 19, "percent_of_heat": 2.7}], "heat_capacity_weighted_anharmonic_linewidth_percent_of_frequency": 3.8, "cubic_forces_at_classical_thermal_displacements_percent_of_harmonic": 25, "four_phonon_percent_of_heat_carrying_phonons_scattering": 9, "tunnelling_percent_of_conductivity": 13}, "ground_state": {"method": "r²SCAN+rVV10", "program": "dft", "energy_above_hull_meV_per_atom": 0, "magnetic_order": "none"}, "notes_on_the_results": {"notes": ["The conductivity would be 9% higher without four-phonon scattering, and unchanged in the relaxation-time approximation.", "Our own correction for the longest sound waves, which phono3py's mesh samples poorly, gives 15% of the conductivity.", "The grains' walls are taken to scatter every phonon. The conductivity in grains includes 0.12 W/(m K) of tunnelling, which was calculated again with the walls' scattering added to the modes' widths. The values by axis within one grain include tunnelling.", "Tunnelling isn't calculated again for the mean values without four-phonon scattering and with one isotope of each element, but is held at 0.12 W/(m K).", "By the fitted force constants, the lowest optical mode at Γ is 46 cm⁻¹, moving the atoms mostly perpendicular to c, with 91% of its kinetic energy on Rb (66% on Rb1 and 25% on Rb2); and the lowest mode of the waves that double the cell, at M, is 28 cm⁻¹, moving the atoms mostly perpendicular to c, with 78% of its kinetic energy on Rb (40% on Rb1 and 38% on Rb2) and 18% on S (12% on S2). Under 40 cm⁻¹ the fit can be off by tens of cm⁻¹, and can hide a weak instability. A mode can be low because its atoms are heavy, so these shares needn't show which atom is held most loosely.", "A separate calculation of its harmonic spectrum, by frozen waves, found no imaginary mode at its own wavevectors."]}, "run_times": {"this_property": ["Drawing of randomly displaced supercells: 2 s on 4 vCPUs (Intel Xeon).", "r²SCAN+rVV10 single point, 68 runs: from 7 s (88 atoms, 2 k-points) to 62 s (110 atoms, 2×2×2 k-mesh) on 16 vCPUs, summing to 33 min.", "r²SCAN DFPT permittivity and Born charges with their ground state (22 atoms, 36 k-points, further k-points of its own for the field's response): 46 s on 16 vCPUs (Intel Xeon).", "phono3py and FourPhonon, phonon Boltzmann transport with three-phonon scattering and randomly sampled four-phonon processes, after a fit of force constants to given forces (22 atoms, 343 three-phonon q-points): 2.9 min on 16 vCPUs (AMD EPYC).", "Together these used 9.7 vCPU-hours."]}}